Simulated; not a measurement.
{"series": "P in place of Al at the interfaces of Al3Sc (L12)", "what_changes": "the other material or the faces that meet", "about": "These values are gathered from the members' own records, and the series may have further members that aren't given here. A pair of members is compared in the methods that have both. The methods disagree on it if two put it in opposite orders, each by more than any stated margin, and it's otherwise too close to tell if one is within that margin. Signs are counted likewise. A percentage is null where the mean size is within the margin. Agreement between methods doesn't show that they're right.", "quantities": [{"quantity": "segregation energy, in eV: the guest's lowest form at the interface less its lowest in the bulk, so negative where it's bound", "methods_and_checks": [{"for": ["coincidence interface of Al3Sc(111) with two sheets of graphene"], "about": "r²SCAN+rVV10 relaxations, from a learned potential's search, with the other methods as single points on those structures, scaled to their own lattices. They're at 0 K, with one guest in a small periodic cell. A guest is kept to its named sort of site, in the bulk too, though it may prefer another. In our tests on 6 cases at interfaces, twice the area moved the lowest segregation energy by 0.04 eV on average (8% of the mean size, and at most 0.11 eV), and the change in the work of separation by 0.07 eV on average (8% of the mean size, and at most 0.18 eV). Harder searches on other potentials found a form over 0.05 eV lower, in the bulk or at the interface, in none of 20 random cases, and on the faces in 4 of 20. None of those tests had a compound wire or SiO2. Too few measurements could be compared to pass or fail our segregation energies at interfaces. Against the only one, a loosely measured enthalpy at Al's interface with Al₂O₃, r²SCAN bound the guest too weakly, by 57% of the measured size."}, {"for": ["coincidence interface of Al3Sc(111) with Si-terminated 3C-SiC(111)", "coincidence interface of Al3Sc(111) with Ti(0001)", "coincidence interface of Al3Sc(111) with N-terminated wurtzite AlN(000-1)", "coincidence interface of Al3Sc(111) with Ru(0001)", "coincidence interface of Al3Sc(111) with Ti-terminated TiN(111)", "coincidence interface of Al3Sc(111) with Ta-terminated WC-type TaN(0001)", "coincidence interface of Al3Sc(111) with N-terminated TiN(111)", "coincidence interface of Al3Sc(111) with N-terminated WC-type TaN(0001)", "coincidence interface of Al3Sc(111) with O-terminated α-quartz SiO2(0001)"], "about": "r²SCAN relaxations, from a learned potential's search, with the other methods as single points on those structures, scaled to their own lattices. They're at 0 K, with one guest in a small periodic cell. A guest is kept to its named sort of site, in the bulk too, though it may prefer another. In our tests on 6 cases at interfaces, twice the area moved the lowest segregation energy by 0.04 eV on average (8% of the mean size, and at most 0.11 eV), and the change in the work of separation by 0.07 eV on average (8% of the mean size, and at most 0.18 eV). Harder searches on other potentials found a form over 0.05 eV lower, in the bulk or at the interface, in none of 20 random cases, and on the faces in 4 of 20. None of those tests had a compound wire or SiO2. Too few measurements could be compared to pass or fail our segregation energies at interfaces. Against the only one, a loosely measured enthalpy at Al's interface with Al₂O₃, r²SCAN bound the guest too weakly, by 57% of the measured size."}], "members": [{"member": "coincidence interface of Al3Sc(111) with two sheets of graphene", "r²SCAN+rVV10": -1.22, "rev-vdW-DF2": -1.05, "RPBE+D4": -1.09}, {"member": "coincidence interface of Al3Sc(111) with Si-terminated 3C-SiC(111)", "r²SCAN": -1.11, "PBEsol": -0.81, "RPBE": -0.96}, {"member": "coincidence interface of Al3Sc(111) with Ti(0001)", "note": "Some forms at the interface were set aside, since their host stayed below the clean cell's energy without the guest. So that cell isn't its own lowest form. A form at the interface that relaxed about 0.4 eV lower isn't counted, since in it the host took a lower form of its own, whose gain isn't in that figure.", "r²SCAN": -1.0, "PBEsol": -0.87, "RPBE": -0.87}, {"member": "coincidence interface of Al3Sc(111) with N-terminated wurtzite AlN(000-1)", "note": "Unlike atoms of the wire have changed places beside the clean interface, so some may lie on the other element's sites. Sites here are named by their atoms in the clean cell. So a guest or vacancy in such an atom's place is really on the other sublattice, and its binding includes that antisite's removal, while the other element in its place restores the crystal's order.", "r²SCAN": -1.01, "PBEsol": -0.82, "RPBE": -0.9}, {"member": "coincidence interface of Al3Sc(111) with Ru(0001)", "r²SCAN": -0.88, "PBEsol": -0.73, "RPBE": -0.76}, {"member": "coincidence interface of Al3Sc(111) with Ti-terminated TiN(111)", "r²SCAN": -0.67, "PBEsol": -0.62, "RPBE": -0.59}, {"member": "coincidence interface of Al3Sc(111) with Ta-terminated WC-type TaN(0001)", "r²SCAN": -0.44, "PBEsol": -0.39, "RPBE": -0.35}, {"member": "coincidence interface of Al3Sc(111) with N-terminated TiN(111)", "r²SCAN": -0.34, "PBEsol": -0.28, "RPBE": -0.27}, {"member": "coincidence interface of Al3Sc(111) with N-terminated WC-type TaN(0001)", "r²SCAN": -0.25, "PBEsol": -0.19, "RPBE": -0.2}, {"member": "coincidence interface of Al3Sc(111) with O-terminated α-quartz SiO2(0001)", "r²SCAN": -1.95, "PBEsol": -1.52, "RPBE": -1.72}], "agreement": {"margin": 0.05, "all methods": {"on_each_member's_sign": {"agree": 10, "disagree": 0}, "on_each_pair's_order": {"agree": 33, "disagree": 1, "too_close_to_tell": 2}}, "PBEsol against r²SCAN": {"on_each_member's_sign": {"agree": 9, "disagree": 0}, "on_each_pair's_order": {"agree": 33, "disagree": 1, "too_close_to_tell": 2}, "mean_difference": 0.158, "mean_absolute_difference_as_percent_of_the_mean_size": 18.6, "mean_absolute_difference_in_changes_between_members_as_percent_of_their_mean_size": 24.8}, "RPBE against r²SCAN": {"on_each_member's_sign": {"agree": 9, "disagree": 0}, "on_each_pair's_order": {"agree": 35, "disagree": 0, "too_close_to_tell": 1}, "mean_difference": 0.114, "mean_absolute_difference_as_percent_of_the_mean_size": 13.5, "mean_absolute_difference_in_changes_between_members_as_percent_of_their_mean_size": 10.3}}}, {"quantity": "change in the ideal work of separation, in eV for each guest, when the interface is parted into two free faces, with the guest on the face of the wire", "methods_and_checks": [{"for": ["coincidence interface of Al3Sc(111) with two sheets of graphene"], "about": "r²SCAN+rVV10 relaxations, from a learned potential's search, with the other methods as single points on those structures, scaled to their own lattices. They're at 0 K, with one guest in a small periodic cell. A guest is kept to its named sort of site, in the bulk too, though it may prefer another. In our tests on 6 cases at interfaces, twice the area moved the lowest segregation energy by 0.04 eV on average (8% of the mean size, and at most 0.11 eV), and the change in the work of separation by 0.07 eV on average (8% of the mean size, and at most 0.18 eV). Harder searches on other potentials found a form over 0.05 eV lower, in the bulk or at the interface, in none of 20 random cases, and on the faces in 4 of 20. None of those tests had a compound wire or SiO2. This sort missed its lab check, of the sign of a guest's effect on adhesion. With the guest in the lowest form that counted on either face, r²SCAN (in some cases r²SCAN+rVV10) had the right sign in 12 of 13 cases where it lowers a measured adhesion, and in 6 of 11 where it raises one (3 of 11 before we found values on oxides' faces unsound, and stopped counting them). With the guest kept on the wire's face those were 9 of 13 and 9 of 11. Most of the measurements are loose, and a bare face can be far more reactive than a real one."}, {"for": ["coincidence interface of Al3Sc(111) with Si-terminated 3C-SiC(111)", "coincidence interface of Al3Sc(111) with Ti(0001)", "coincidence interface of Al3Sc(111) with N-terminated wurtzite AlN(000-1)", "coincidence interface of Al3Sc(111) with Ru(0001)", "coincidence interface of Al3Sc(111) with Ti-terminated TiN(111)", "coincidence interface of Al3Sc(111) with Ta-terminated WC-type TaN(0001)", "coincidence interface of Al3Sc(111) with N-terminated TiN(111)", "coincidence interface of Al3Sc(111) with N-terminated WC-type TaN(0001)", "coincidence interface of Al3Sc(111) with O-terminated α-quartz SiO2(0001)"], "about": "r²SCAN relaxations, from a learned potential's search, with the other methods as single points on those structures, scaled to their own lattices. They're at 0 K, with one guest in a small periodic cell. A guest is kept to its named sort of site, in the bulk too, though it may prefer another. In our tests on 6 cases at interfaces, twice the area moved the lowest segregation energy by 0.04 eV on average (8% of the mean size, and at most 0.11 eV), and the change in the work of separation by 0.07 eV on average (8% of the mean size, and at most 0.18 eV). Harder searches on other potentials found a form over 0.05 eV lower, in the bulk or at the interface, in none of 20 random cases, and on the faces in 4 of 20. None of those tests had a compound wire or SiO2. This sort missed its lab check, of the sign of a guest's effect on adhesion. With the guest in the lowest form that counted on either face, r²SCAN (in some cases r²SCAN+rVV10) had the right sign in 12 of 13 cases where it lowers a measured adhesion, and in 6 of 11 where it raises one (3 of 11 before we found values on oxides' faces unsound, and stopped counting them). With the guest kept on the wire's face those were 9 of 13 and 9 of 11. Most of the measurements are loose, and a bare face can be far more reactive than a real one."}], "members": [{"member": "coincidence interface of Al3Sc(111) with two sheets of graphene", "r²SCAN+rVV10": 0.02, "rev-vdW-DF2": 0.0, "RPBE+D4": 0.0}, {"member": "coincidence interface of Al3Sc(111) with Si-terminated 3C-SiC(111)", "note": "In r²SCAN, PBEsol and RPBE, on the faces, the cell without the guest is magnetic, and the guest can change its moments. The clean Al3Sc parts more easily within itself, so this isn't where the joint would break, and its own atoms may also gain by staying on the other face. ", "PBEsol": -0.29, "RPBE": -0.12}, {"member": "coincidence interface of Al3Sc(111) with Ti(0001)", "note": "Some forms at the interface were set aside, since their host stayed below the clean cell's energy without the guest. So that cell isn't its own lowest form. A form at the interface that relaxed about 0.4 eV lower isn't counted, since in it the host took a lower form of its own, whose gain isn't in that figure. In r²SCAN, PBEsol and RPBE, on the faces, the cell without the guest is magnetic, and the guest can change its moments. The clean Al3Sc parts more easily within itself, so this isn't where the joint would break, and its own atoms may also gain by staying on the other face.", "r²SCAN": -0.24, "PBEsol": -0.22, "RPBE": -0.22}, {"member": "coincidence interface of Al3Sc(111) with N-terminated wurtzite AlN(000-1)", "note": "Relaxed again without the guest, the host of the form on the Al3Sc ends in another form, 0.41 eV below the clean parted cell in r²SCAN. The guest's energies there count from that host. If it takes that form only once the guest has gone, they're too high by as much. In r²SCAN, PBEsol and RPBE, on the faces, the cell without the guest is magnetic, and the guest can change its moments. The clean Al3Sc parts more easily within itself, so this isn't where the joint would break, and its own atoms may also gain by staying on the other face. So its faces are metastable, and the value of a guest that disturbs them is unsure by up to about 0.4 eV. Unlike atoms of the wire have changed places beside the clean interface, so some may lie on the other element's sites. Sites here are named by their atoms in the clean cell. So a guest or vacancy in such an atom's place is really on the other sublattice, and its binding includes that antisite's removal, while the other element in its place restores the crystal's order.", "r²SCAN": -1.03, "PBEsol": -0.98, "RPBE": -0.91}, {"member": "coincidence interface of Al3Sc(111) with Ru(0001)", "note": "The clean Al3Sc parts more easily within itself, so this isn't where the joint would break, and its own atoms may also gain by staying on the other face.", "r²SCAN": -0.37, "PBEsol": -0.38, "RPBE": -0.34}, {"member": "coincidence interface of Al3Sc(111) with Ti-terminated TiN(111)", "note": "In r²SCAN, PBEsol and RPBE, on the faces, the cell without the guest is magnetic, and the guest can change its moments. The clean Al3Sc parts more easily within itself, so this isn't where the joint would break, and its own atoms may also gain by staying on the other face.", "r²SCAN": -0.58, "PBEsol": -0.47, "RPBE": -0.5}, {"member": "coincidence interface of Al3Sc(111) with Ta-terminated WC-type TaN(0001)", "note": "In r²SCAN, on the faces, the cell without the guest is magnetic, which may be an artefact. The clean Al3Sc parts more easily within itself, so this isn't where the joint would break, and its own atoms may also gain by staying on the other face.", "r²SCAN": -0.8, "PBEsol": -0.7, "RPBE": -0.74}, {"member": "coincidence interface of Al3Sc(111) with N-terminated TiN(111)", "note": "The clean Al3Sc parts more easily within itself, so this isn't where the joint would break, and its own atoms may also gain by staying on the other face.", "r²SCAN": -0.93, "PBEsol": -0.84, "RPBE": -0.84}, {"member": "coincidence interface of Al3Sc(111) with N-terminated WC-type TaN(0001)", "note": "The clean Al3Sc parts more easily within itself, so this isn't where the joint would break, and its own atoms may also gain by staying on the other face. So its faces are metastable, and the value of a guest that disturbs them is unsure by up to about 1.4 eV.", "r²SCAN": -1.01, "PBEsol": -0.92, "RPBE": -0.91}, {"member": "coincidence interface of Al3Sc(111) with O-terminated α-quartz SiO2(0001)", "note": "In r²SCAN, PBEsol and RPBE, on the faces, the cell without the guest is magnetic, and the guest can change its moments. The clean Al3Sc parts more easily within itself, so this isn't where the joint would break, and its own atoms may also gain by staying on the other face. So its faces are metastable, and the value of a guest that disturbs them is unsure by up to about 3.8 eV. The bare oxygen-rich face is far more reactive than a real one, and the lowest way of pairing its oxygens wasn't searched for.", "PBEsol": 0.06, "RPBE": 0.12}]}, {"quantity": "change in the ideal work of separation, in eV for each guest, when the interface is parted into two free faces, with the guest on the face of the other material", "methods_and_checks": ["r²SCAN relaxations, from a learned potential's search, with the other methods as single points on those structures, scaled to their own lattices. They're at 0 K, with one guest in a small periodic cell. A guest is kept to its named sort of site, in the bulk too, though it may prefer another. In our tests on 6 cases at interfaces, twice the area moved the lowest segregation energy by 0.04 eV on average (8% of the mean size, and at most 0.11 eV), and the change in the work of separation by 0.07 eV on average (8% of the mean size, and at most 0.18 eV). Harder searches on other potentials found a form over 0.05 eV lower, in the bulk or at the interface, in none of 20 random cases, and on the faces in 4 of 20. None of those tests had a compound wire or SiO2. This sort missed its lab check, of the sign of a guest's effect on adhesion. With the guest in the lowest form that counted on either face, r²SCAN (in some cases r²SCAN+rVV10) had the right sign in 12 of 13 cases where it lowers a measured adhesion, and in 6 of 11 where it raises one (3 of 11 before we found values on oxides' faces unsound, and stopped counting them). With the guest kept on the wire's face those were 9 of 13 and 9 of 11. Most of the measurements are loose, and a bare face can be far more reactive than a real one."], "members": [{"member": "coincidence interface of Al3Sc(111) with Si-terminated 3C-SiC(111)", "note": "In r²SCAN, PBEsol and RPBE, on the faces, the cell without the guest is magnetic, and the guest can change its moments. The clean Al3Sc parts more easily within itself, so this isn't where the joint would break, and its own atoms may also gain by staying on the other face. ", "r²SCAN": 0.19}, {"member": "coincidence interface of Al3Sc(111) with Ti(0001)", "note": "Some forms at the interface were set aside, since their host stayed below the clean cell's energy without the guest. So that cell isn't its own lowest form. A form at the interface that relaxed about 0.4 eV lower isn't counted, since in it the host took a lower form of its own, whose gain isn't in that figure. In r²SCAN, PBEsol and RPBE, on the faces, the cell without the guest is magnetic, and the guest can change its moments. The clean Al3Sc parts more easily within itself, so this isn't where the joint would break, and its own atoms may also gain by staying on the other face.", "r²SCAN": -0.33, "PBEsol": -0.22, "RPBE": -0.41}, {"member": "coincidence interface of Al3Sc(111) with Ru(0001)", "note": "The clean Al3Sc parts more easily within itself, so this isn't where the joint would break, and its own atoms may also gain by staying on the other face.", "r²SCAN": -0.71, "PBEsol": -0.53, "RPBE": -0.65}, {"member": "coincidence interface of Al3Sc(111) with Ti-terminated TiN(111)", "note": "In r²SCAN, PBEsol and RPBE, on the faces, the cell without the guest is magnetic, and the guest can change its moments. The clean Al3Sc parts more easily within itself, so this isn't where the joint would break, and its own atoms may also gain by staying on the other face.", "r²SCAN": -0.6, "PBEsol": -0.34, "RPBE": -0.65}, {"member": "coincidence interface of Al3Sc(111) with Ta-terminated WC-type TaN(0001)", "note": "In r²SCAN, on the faces, the cell without the guest is magnetic, which may be an artefact. The clean Al3Sc parts more easily within itself, so this isn't where the joint would break, and its own atoms may also gain by staying on the other face.", "r²SCAN": -1.38, "PBEsol": -0.93, "RPBE": -1.33}]}]}